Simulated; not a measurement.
{"formula": "BiOI", "space_group": "P4/nmm", "property": "relaxed structure and ground state", "method": {"name": "vdW-DF3-opt2", "program": "VASP 6.6.1", "in_general": "The crystal is relaxed with density functional theory in VASP, a plane-wave PAW code, using vdW-DF3-opt2, a nonlocal van der Waals functional, with spin. DFT starts from a learned potential's guess (PET-MAD or PET-OMat) where that lies near the starting structure, and from the starting structure too where the guess goes far. A few collinear magnetic orders are tried wherever a moment survives, and the relaxation keeps the starting symmetry unless such an order lowers it. All this is at 0 K, for perfectly ordered crystals, without zero-point energy, spin–orbit coupling or a Hubbard U. VASP gives the energies, forces and stresses, and our own optimiser moves the atoms and the cell, with the stress corrected for the finite cutoff.", "caveats": ["Spin–orbit coupling, which is left out, may narrow or close this gap. In our tests on 266 insulators with bismuth, pooled over methods from PBE and r²SCAN to hybrids and G₀W₀, it took 0.45 eV off the gap in the median, and up to 1.7."]}, "structure": {"origin_choice": 2, "cell": {"a": 4.009, "c": 9.17}, "sites": [["Bi", "2c", 0.25, 0.25, 0.1343], ["O", "2a", 0.75, 0.25, 0], ["I", "2c", 0.25, 0.25, 0.6652]], "relaxed_in": "vdW-DF3-opt2", "starting_structure": "a measured one from the Crystallography Open Database", "before_relaxation": {"space_group": "P4/nmm", "origin_choice": 2, "cell": {"a": 3.994, "c": 9.155}, "sites": [["Bi", "2c", 0.25, 0.25, 0.1336], ["O", "2a", 0.75, 0.25, 0], ["I", "2c", 0.25, 0.25, 0.6659]]}}, "values": {"volume_Å3_per_atom": 24.57, "density_g_per_cm3": 7.93, "formation_energy_eV_per_atom": -1.067, "band_gap_eV": 1.48, "least_direct_gap_eV": 1.75, "magnetic_order": "none"}, "measured": ["Measured at 295 K: a = 3.994 Å and c = 9.155 Å (Kandanapitiye et al., Inorganic Chemistry, 2014; COD 4341500). The relaxed volume is 0.9% larger. In the measured cell, the relaxed fractional coordinates put every atom within 0.01 Å of its measured place."], "notes_on_the_results": {"notes": ["Relaxed BiOI: space group P4/nmm, 6 atoms in the primitive cell, 24.57 Å³ per atom, 7.93 g/cm³", "Neighbours: Bi has 4 O at 2.35 Å and 4 I at 3.38 Å [BiO₄I₄ square antiprism]. O has 4 Bi at 2.35 Å. I has 4 Bi at 3.38 Å. The shortest Bi–Bi distance is 3.76 Å.", "The strongest bonds, judged by their lengths, form layers, and the shortest contact between those is I–I at 4.15 Å.", "Formation energy: −1.067 eV per atom, from rhombohedral Bi (space group R-3m), O₂ molecules and solid I₂ (space group Cmce).", "Magnetism: no moments survive from a start with parallel spins.", "Band gap (vdW-DF3-opt2): 1.48 eV, indirect, from a point near k = (0.42, 0, 0.5) to a point near k = (0, 0, 0.22). The least direct gap is 1.75 eV, at Z. Spin–orbit coupling, which is left out, may narrow or close this gap. In our tests on 266 insulators with bismuth, pooled over methods from PBE and r²SCAN to hybrids and G₀W₀, it took 0.45 eV off the gap in the median, and up to 1.7. Here k is in the reciprocal axes of the conventional cell."]}, "run_times": {"this_calculation": ["VASP, vdW-DF3-opt2 single point (6 atoms, 32 k-points, spin-polarised, light settings): 44 s on 16 vCPUs (AMD EPYC).", "The learned potential PET-OMat, finite-difference Hessian to precondition DFT's relaxation, 2 runs (6 atoms): 11 to 13 s each on 4 vCPUs (Intel Xeon).", "VASP, vdW-DF3-opt2 relaxation, 2 runs (6 atoms): 77 s (128 k-points, 3 steps) and 2.7 min (32 k-points, 5 steps) on 16 vCPUs.", "VASP, vdW-DF3-opt2 single point with band energies (6 atoms, 64 k-points, bands at 105 k-points): 87 s on 16 vCPUs (AMD EPYC).", "Together these used 1.7 vCPU-hours."]}}